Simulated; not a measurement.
{"formula": "CsKMoF6", "space_group": "P-31c", "property": "magnetic ground state among collinear orders", "method": {"name": "r²SCAN+U (U = 2.7 eV on Mo)", "program": "dft", "known_error": "On oxides and halides with a U in our tests, it told rightly whether a magnet has a net moment or is an antiferromagnet in 158 of 184, missed measured ordered moments by 0.3 μB on average, and gave an order to 10 of 11 that really have none. Its competing phases and elements may have used any of our builds. Put on one zero, their energies agreed within 0.13 meV per atom in nine of ten, but about one magnetic run in fifty ended in another state."}, "notes": ["The moments are spins alone, and a site's is that within a sphere whose radius is about 0.4 of its atom's shortest bond. That holds only a third to three quarters of a 4d or 5d ion's spin.", "This is the lowest state found from seven collinear starts.", "The gap in r²SCAN+U may be too narrow, but a U on Mo or W can also open a gap in a crystal that is really a metal."], "caution": "Some of these results are doubtful; see the notes after them.", "values": {"magnetic_order": "ferromagnetic", "kind_of_order_is_decided_in_this_method": false, "net_moment_μB_per_formula_unit": 2.0, "magnetisation_T": 0.11, "site_moments_μB": {"Mo": 1.12}}, "structure": {"cell": {"a": 6.356, "c": 11.665}, "sites": [["Cs", "2b", 0, 0, 0], ["K", "2c", "1/3", "2/3", 0.25], ["Mo", "2d", "2/3", "1/3", 0.25], ["F", "12i", 0.0777, 0.4163, 0.6525]], "relaxed_in": "r²SCAN+U (U = 2.7 eV on Mo)", "starting_structure": "a calculated one from the Alexandria database"}, "ground_state": {"method": "r²SCAN+U", "program": "dft", "energy_above_hull_meV_per_atom": 40}, "notes_on_the_results": {"notes": ["The lowest orders that were compared lie within 1 meV per magnetic atom of each other, so in this method the crystal would order only below about 10 K, if at all, unless other pairs of spins couple more strongly.", "The magnetic order is undecided, since the lowest states are too close to rank with confidence. One of them has opposed spins and no net moment, and the values are for another.", "The electrons with a U may settle in several states, and this is the lowest that a search found in this cell."]}}